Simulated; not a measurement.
{"material": "amorphous B₆₃H₃₀N₇ at 1.746 g/cm³", "nominal_atomic_percent": {"B": 63.0, "H": 30.0, "N": 7.0}, "how_its_cells_were_made": "Learned potentials (NEPs) cooled 6 melts of about 127 atoms (starting temperature 2100 to 2500 K) at 4.9 to 22 K/ps, at the stated density. Of several coolings of each, the amorphous one of lowest energy was annealed by the learned potential PET-MAD. The amorphous ones were 6 from NEP89. VASP, in r²SCAN+rVV10 without spin, then relaxed each glass's atoms at 0 K. Springs hindered gas molecules from forming while it was hot. The density is an input. So fast a quench leaves far more dangling bonds than a real film has, and the composition may really crystallise or unmix.", "cell": "Number 6 of 6. One cell's values scatter about the glass's.", "atoms_in_the_cell": {"B": 79, "H": 38, "N": 9}, "structure": {"method": "A learned potential's quench, last relaxed in r²SCAN+rVV10 by our DFT code.", "cubic_cell_side_angstrom": 9.894, "positions_angstrom": {"B": [[5.2, 8.17, 8.91], [2.83, 4.14, 9.48], [3.95, 7.71, 7.76], [2.1, 2.83, 8.58], [9.28, 2.0, 1.3], [1.36, 4.4, 4.8], [4.54, 9.25, 0.26], [0.14, 7.68, 2.36], [2.36, 4.25, 1.34], [3.99, 0.38, 7.48], [6.52, 7.59, 3.85], [3.0, 2.68, 0.78], [8.09, 3.76, 8.53], [5.75, 2.32, 6.72], [4.27, 1.64, 6.33], [3.21, 5.6, 0.5], [7.55, 6.8, 6.09], [4.44, 4.81, 9.32], [3.6, 5.15, 2.15], [9.71, 7.89, 0.7], [2.46, 8.21, 5.5], [4.61, 2.62, 1.29], [8.86, 8.92, 1.86], [0.76, 2.95, 4.17], [8.96, 1.32, 9.59], [1.36, 9.32, 6.39], [9.77, 0.57, 2.04], [4.3, 3.05, 9.36], [2.59, 9.56, 2.06], [1.93, 1.53, 9.83], [2.69, 3.72, 5.72], [3.64, 8.87, 6.56], [1.51, 8.13, 1.24], [2.72, 9.11, 7.95], [5.2, 8.96, 7.33], [3.3, 0.17, 9.18], [4.53, 9.23, 1.99], [6.44, 1.35, 8.03], [7.65, 1.86, 0.72], [9.79, 3.65, 0.93], [1.38, 0.39, 1.19], [8.19, 3.34, 1.52], [1.56, 1.49, 4.29], [7.14, 4.43, 7.33], [4.91, 5.46, 0.98], [8.45, 4.52, 0.22], [3.59, 9.02, 3.42], [5.55, 3.9, 0.43], [7.12, 3.42, 0.11], [3.44, 8.18, 9.32], [1.31, 1.12, 6.03], [6.08, 8.84, 5.8], [0.19, 2.42, 6.74], [1.27, 0.39, 3.05], [9.23, 2.43, 8.24], [1.82, 6.0, 9.15], [0.37, 2.37, 9.69], [5.65, 1.29, 5.09], [9.86, 9.51, 0.55], [1.13, 3.97, 6.49], [1.96, 2.53, 6.91], [1.34, 4.58, 8.48], [7.6, 2.1, 8.88], [3.57, 7.1, 6.27], [2.85, 1.98, 5.48], [9.69, 3.59, 5.42], [3.37, 3.41, 2.49], [4.99, 4.12, 2.14], [2.5, 3.05, 4.03], [1.55, 8.53, 3.03], [2.36, 7.15, 0.16], [9.83, 1.83, 5.11], [4.75, 1.94, 8.05], [6.74, 9.7, 7.48], [5.53, 9.0, 3.5], [9.78, 3.93, 9.09], [5.3, 0.17, 8.65], [9.82, 9.19, 3.3], [3.03, 0.83, 0.84]], "H": [[0.77, 4.52, 2.68], [7.68, 8.87, 1.84], [5.7, 9.8, 2.44], [5.6, 4.27, 5.95], [5.99, 6.22, 7.36], [6.08, 7.49, 9.31], [9.52, 6.06, 6.33], [3.38, 5.85, 3.07], [4.7, 5.31, 8.28], [5.8, 4.22, 2.99], [6.41, 3.1, 4.3], [1.29, 5.04, 7.22], [8.26, 5.67, 0.44], [8.66, 4.14, 5.26], [7.66, 5.83, 3.6], [1.47, 9.09, 7.82], [9.3, 0.05, 9.33], [2.25, 7.01, 6.09], [5.55, 6.44, 1.1], [0.68, 5.51, 1.43], [7.78, 9.12, 7.62], [6.72, 1.76, 3.35], [7.4, 6.35, 8.14], [9.29, 7.15, 9.79], [1.3, 5.5, 4.37], [9.87, 6.64, 2.91], [8.85, 1.26, 4.78], [5.2, 1.64, 1.55], [4.22, 6.47, 5.5], [3.58, 0.09, 4.11], [0.29, 8.79, 6.6], [7.01, 6.41, 2.16], [7.89, 3.69, 2.61], [9.35, 7.26, 5.15], [9.3, 9.17, 4.37], [6.97, 1.04, 1.24], [2.84, 7.03, 3.76], [3.6, 4.4, 6.07]], "N": [[2.57, 7.99, 3.99], [6.98, 6.0, 7.27], [6.68, 7.64, 5.32], [7.09, 6.54, 3.15], [6.25, 2.12, 4.16], [5.7, 9.76, 4.78], [0.9, 4.54, 1.67], [6.24, 3.72, 6.52], [8.9, 6.68, 5.84]]}}, "density": {"method": "It's an input.", "g_per_cm3": 1.75}, "pressure": {"method": "The static pressure at that density, in r²SCAN+rVV10 by our DFT code.", "known_error": "It was within 1.5 GPa of VASP's in 19 films. It depends on the quench, and isn't a prediction of a deposited film's stress.", "gpa": 2.7}, "thermal_conductivity": {"method": "Calculated by the harmonic theory of Allen and Feldman, in r²SCAN+rVV10 without spin, by our plane-wave PAW DFT code. That relaxed the cell's atoms again at its volume, to 0.003 eV/Å, and found its force constants by perturbation theory, at 500 eV and the k-point (¼, ¼, ¼). They were interpolated to 4×4×4 wavevectors, with the long-ranged forces of the Born charges. A mode's diffusivity sums its couplings to the others by the heat flux, and we gave that sum's delta function a Gaussian's standard deviation of 2 meV, which is four spacings of the lower half of the modes. The modes have Bose–Einstein statistics, and the structure is frozen at every temperature. Anharmonicity, the long free paths of sound waves, any electrons' heat and a film's interfaces are left out.", "known_error": "It failed its check, and can read far too low. For 17 films of silicon nitride, silicon and carbon at room temperature, it gave a median 0.7 of the measured value, and 0.4 to 1.0 for eight in ten. It told them apart no better than one constant does. Hydrogenated silicon came out at a third of the measured value, and a bulk diamond-like carbon at under a tenth. Three carbon films read 0.8 to 1.5 at room temperature, and 0.4 to 0.9 at 100 K.", "cautions": ["Some of these results are doubtful; see the notes after them."], "at_300_k_w_per_m_k": 0.688, "along_x_y_and_z_at_300_k_w_per_m_k": [0.648, 0.595, 0.82], "by_temperature_w_per_m_k": {"100 K": 0.274, "150 K": 0.405, "200 K": 0.517, "250 K": 0.611, "300 K": 0.688, "400 K": 0.797, "500 K": 0.865, "600 K": 0.909}, "notes_on_the_results": {"cautions": ["In this cell, halving or doubling the Gaussian changes the value at 100 K by 15%."]}}, "dielectric_response": {"method": "Perturbation theory in r²SCAN+rVV10 by our DFT code, on a shifted 2×2×2 mesh, with the ions' part from the harmonic modes at Γ. One soft mode can dominate that part in a cell.", "known_error": "These weren't checked against measurements, and defect levels in a quenched cell's gap can inflate them. In 16 cells the electronic constant was a median 7% above that of a method in VASP, and the static one 11%.", "electronic_dielectric_constant": 5.98, "static_dielectric_constant": 9.52, "mean_born_charges_e": {"B": 0.19, "H": -0.02, "N": -1.6}}, "run_times": ["r²SCAN+rVV10 relaxation, perturbation theory with a field and Allen–Feldman sums in our DFT code (126 atoms): 574 s on 16 vCPUs (AMD EPYC)."]}